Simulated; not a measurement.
{"formula": "KTlTiO3", "space_group": "C2/c", "property": "spin–orbit splittings at the band edges", "method": {"name": "r²SCAN with spin–orbit coupling", "program": "dft", "known_error": "In our tests on 11 semiconductors with no atom heavier than tellurium, r²SCAN's split-off energies were typically 5% under the measured ones (in Carrier and Wei, arXiv:cond-mat/0403409), while its gaps are usually too narrow, and its spin splittings have had only one test against measurement (Sakano et al., arXiv:1205.3005)."}, "notes": ["The bands, and so the gap, were made self-consistent with spin–orbit coupling, with no atom moved.", "The crystal has an inversion, which with time reversal keeps every level twofold, so no band's spins are split.", "Coordinates of k are in the reciprocal axes of the conventional cell.", "The remaining notes are on the crystal's structure and ground state.", "In a wide-gap oxide of Ti, V, Nb, Ta, Mo or W, the gap in r²SCAN is typically 0 to 15% below the measured edge of absorption, by our tests.", "With spin–orbit coupling a gap in r²SCAN is usually too narrow, so it needn't be nearer the real one than the gap without."], "structure": {"cell": {"a": 6.392, "b": 12.088, "c": 5.458, "beta": 99.57}, "sites": [["K", "4e", 0, 0.0862, 0.25], ["Tl", "4e", 0, 0.7322, 0.25], ["Ti", "4e", 0, 0.4515, 0.25], ["O", "4e", 0, 0.3037, 0.25], ["O", "8f", 0.1875, 0.4689, 0.9883]], "relaxed_in": "r²SCAN", "starting_structure": "a calculated one from the Alexandria database"}, "values": {"r²SCAN_gap_without_the_coupling_eV": 3.15, "r²SCAN_gap_with_the_coupling_eV": 3.01, "valence_top_at": "near k = (0.56, 0.02, −0.5)", "conduction_bottom_at": "zone-boundary point k = (0, 1, 0)", "valence_spin_splitting_meV": 0, "valence_spin_splitting_coefficient_α_eV_Å": 0, "conduction_spin_splitting_meV": 0, "conduction_spin_splitting_coefficient_α_eV_Å": 0}, "ground_state": {"method": "r²SCAN", "program": "dft", "energy_above_hull_meV_per_atom": 57, "magnetic_order": "none"}, "notes_on_the_results": {"notes": ["Without the coupling, neither edge is a threefold level that lies clear of the other bands, so no split-off energy is given."]}, "run_times": {"this_property": ["r²SCAN+SOC single point with band energies (12 atoms, 45 k-points, with a search for the band edges over many further k-points): 6 s on 16 vCPUs (AMD EPYC)."]}}